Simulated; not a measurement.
{"formula": "Sr2SnSe3F2", "space_group": "Pnma", "property": "a calculation that gave no result", "of": {"calculation": "a core-hole calculation", "settings": {"element": "Se", "functional": "hse06"}}, "method": {"name": "a core-hole calculation in HSE06, for the crystal as relaxed in r²SCAN", "program": "dft"}, "notes": ["The remaining notes are on the crystal's structure and ground state.", "The gap in r²SCAN is typically 20 to 30% too narrow, by our tests.", "With spin–orbit coupling a gap in r²SCAN is usually too narrow, so it needn't be nearer the real one than the gap without."], "caution": "The crystal's structure or ground state is in some doubt; see the notes after the results.", "structure": {"cell": {"a": 6.154, "b": 19.469, "c": 6.141}, "sites": [["Sr", "8d", 0.2458, 0.0688, 0.0042], ["Sn", "4c", 0.3517, 0.25, 0.4205], ["Se", "4c", 0.263, 0.25, 0.009], ["Se", "8d", 0.2418, 0.1301, 0.5122], ["F", "8d", 0.0013, 0.0007, 0.7465]], "relaxed_in": "r²SCAN", "starting_structure": "a measured one from the Crystallography Open Database"}, "ground_state": {"method": "r²SCAN", "program": "dft", "energy_above_hull_meV_per_atom": 0, "magnetic_order": "none"}, "notes_on_the_results": {"notes": ["The supercell needed more memory than a run is given here.", "The remaining notes are on the crystal's structure and ground state.", "The ground state's band edges weren't searched for again with spin–orbit coupling, so its gap with that may be too wide."]}, "run_times": {"this_calculation": ["HSE06 single point (32 atoms, 16 k-points): 62 s on 16 vCPUs (AMD EPYC).", "r²SCAN DFPT permittivity and Born charges with their ground state (32 atoms, 32 k-points, further k-points of its own for the field's response): 1.9 min on 16 vCPUs (AMD EPYC).", "pydefect, image-charge correction: 2 s on 4 vCPUs (AMD EPYC).", "HSE06 ΔSCF core-level binding energy from a ground state and a spin-polarised core-hole run, out of memory (128 atoms, 4 k-points): 60 s on 16 vCPUs (AMD EPYC).", "Together these used 63 vCPU-minutes."]}}